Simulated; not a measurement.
{"material": "amorphous Zr₀.₇Si₀.₃O₂ on monolayer WSe₂", "family": "amorphous insulators on monolayer channels", "design": {"channel": "WSe2", "host": "Zr", "guest": "Si", "share": 0.3, "nitrogen": 0}, "what": "one periodic stack of amorphous Zr₀.₇Si₀.₃O₂ and monolayer WSe₂, with two interfaces", "formula": "W12Zr28H8O84Se24Si12", "method": "A stack is periodic, with one perfect trigonal prismatic sheet of 12 formula units between the two faces of a film of the insulator. The film was melted and quenched alone by the learned potential PET-MAD, with every mass set to 25 u, and four hydrogens on each face, which extra anions balance (two H₂O in an oxide). Restraints kept it within 21 Å, the anions apart, and each hydrogen on an anion near its face. That potential, with D3's dispersion, laid the sheet on the film and set the stack's height. Then r²SCAN+rVV10 relaxed its atoms for up to about eight steps at Γ, and r²SCAN at one other k-point lined up the sheet and the film's middle by the potentials at their atoms. The insulator's edges are medians over 6 cells of the glass alone, which PET-MAD quenched and r²SCAN relaxed. They are from PBE0 with 1/ε∞ of exact exchange, in one snapshot of PET-MAD's zero-point and 300 K vibrations. The sheet is cut from the 2H crystal, as r²SCAN+rVV10 relaxes that. Its edges are the free sheet's in HSE06, each moved as spin–orbit coupling moves r²SCAN's. The code is our DFT code, but for the crystal, the spin–orbit shifts and the glass's ε∞, which are VASP's.", "check_against_measurements": {"summary": "This method failed its check, against 20 barriers for holes by photoemission on MoS₂ and WS₂ of one or more layers. A change of insulator was 1.31 eV off (root mean square), where 0.5 was allowed and predicting no change gives 1.28. The values were 1.0 eV off, and the worst, one each of TiO₂ and ZnO, 2.5 eV. Three changes of channel on silica were 0.95 eV off, against 0.57. Six conduction edges by internal photoemission were from 0.4 eV too low to 1.4 eV too high. These figures are from before hydrogen was tethered to the anions in the melt. The channel's gap, which the barrier for electrons subtracts, is unchecked, as are the density, the permittivity and the bonds.", "properties": {}}, "caveats": ["The barriers rest on the dipoles of the film's faces, which the potential and the assumed amount of hydrogen set, and the standard errors leave that out. The potential feels no long-range field, and nothing keeps a film unpolarised. So a stack's barriers are for the film's middle, between faces whose own can differ by 2 eV. An insulator that is grown on a sheet may meet it quite differently, and its screening of the sheet's gap isn't included.", "A stack has a gap if r²SCAN gives it over 0.3 eV at its one k-point. The others are averaged in, and the mean is unsound if they are the majority.", "By our own rule, a cell is partly crystallised if its cations' strongest Bragg peak is over half a perfect crystal's. Glassy ones have 0.15 to 0.4 of it, and some lie between.", "The hybrid's gaps of these glasses can miss those of real films by about 2 eV either way. Silica's is 9.9 eV against a measured 8.9 (Afanas'ev and Stesmans, 2000).", "The quick quench leaves defects in some films, such as molecules of water, or silicon with under four anions."], "this_stack": {"electron_barrier_ev": 0.614, "hole_barrier_ev": 3.85, "r2scan_gap_at_one_k_point_ev": 1.931}, "mean_of_all_stacks": {"electron_barrier_ev": 1.121, "hole_barrier_ev": 3.341, "percent_with_a_gap": 100.0}, "partly_crystallised": false, "strongest_bragg_peak_of_the_cations": 0.338, "closest_pair_across_without_hydrogen": {"atoms": "Se–O", "angstrom": 3.19}, "hydrogens_on_no_anion": 0, "oxygens_with_two_or_more_hydrogens": 0, "silicons_with_under_four_anions": 0, "quench_ps": 14.7, "structure_from_learned_potential": {"lattice_angstrom": [[11.424, 0.0, 0.0], [-5.712, 9.894, 0.0], [0.0, 0.0, 26.073]], "sites_fractional": [["W", 0.1497, 0.643, 0.0637], ["Se", 0.8167, 0.3094, 0.0004], ["Se", 0.816, 0.3097, 0.1279], ["W", 0.3159, 0.9761, 0.064], ["Se", 0.983, 0.6433, 1.0], ["Se", 0.9827, 0.6429, 0.1271], ["W", 0.1495, 0.1432, 0.0644], ["Se", 0.8162, 0.8099, 0.0003], ["Se", 0.8164, 0.8099, 0.1279], ["W", 0.3162, 0.4768, 0.0643], ["Se", 0.9825, 0.1428, 0.0011], ["Se", 0.9822, 0.1427, 0.1281], ["W", 0.4815, 0.8086, 0.0633], ["Se", 0.1498, 0.4757, 0.0002], ["Se", 0.1495, 0.4773, 0.128], ["W", 0.4823, 0.3094, 0.0646], ["Se", 0.1495, 0.9769, 0.0005], ["Se", 0.1496, 0.9761, 0.1278], ["W", 0.6494, 0.6436, 0.0642], ["Se", 0.3163, 0.3099, 0.0009], ["Se", 0.316, 0.3099, 0.1282], ["W", 0.8155, 0.9759, 0.0642], ["Se", 0.4828, 0.642, 1.0], ["Se", 0.483, 0.644, 0.1278], ["W", 0.6499, 0.143, 0.0643], ["Se", 0.3155, 0.8099, 0.9997], ["Se", 0.3158, 0.8096, 0.1275], ["W", 0.8167, 0.4762, 0.0639], ["Se", 0.4835, 0.1434, 0.001], ["Se", 0.4826, 0.1424, 0.128], ["W", 0.9828, 0.8098, 0.064], ["Se", 0.649, 0.4756, 0.0012], ["Se", 0.6501, 0.4768, 0.1279], ["W", 0.983, 0.31, 0.0643], ["Se", 0.6497, 0.9767, 0.0001], ["Se", 0.6471, 0.9741, 0.1268], ["Si", 0.9879, 0.4704, 0.3705], ["O", 0.0451, 0.5588, 0.6929], ["O", 0.9066, 0.5939, 0.8155], ["O", 0.1087, 0.2175, 0.8916], ["Si", 0.3306, 0.6628, 0.761], ["O", 0.6316, 0.341, 0.6713], ["Zr", 0.0061, 0.5323, 0.7717], ["O", 0.2754, 0.1077, 0.4161], ["O", 0.4416, 0.6429, 0.3789], ["Zr", 0.752, 0.7028, 0.5701], ["O", 0.1665, 0.975, 0.2687], ["Zr", 0.1626, 0.4886, 0.6612], ["O", 0.053, 0.6588, 0.5303], ["O", 0.1044, 0.7369, 0.2355], ["O", 0.7885, 0.4164, 0.4907], ["Zr", 0.0702, 0.2136, 0.4836], ["O", 0.6049, 0.4119, 0.7712], ["O", 0.7758, 0.0356, 0.7477], ["O", 0.5661, 0.8518, 0.3128], ["O", 0.3432, 0.3139, 0.6006], ["Si", 0.5599, 0.2772, 0.3332], ["Zr", 0.6928, 0.9651, 0.5534], ["O", 0.0018, 0.0563, 0.6736], ["O", 0.9625, 0.8225, 0.6263], ["O", 0.5052, 0.5605, 0.6794], ["O", 0.6488, 0.0882, 0.5034], ["O", 0.5397, 0.2348, 0.3965], ["O", 0.7123, 0.8333, 0.5067], ["O", 0.1521, 0.5469, 0.3711], ["Si", 0.419, 0.9482, 0.6101], ["Si", 0.8401, 0.1625, 0.389], ["Zr", 0.7412, 0.6053, 0.8135], ["O", 0.9836, 0.3515, 0.7868], ["O", 0.7969, 0.8023, 0.6966], ["O", 0.5403, 0.3481, 0.5588], ["O", 0.1109, 0.9486, 0.83], ["O", 0.382, 0.895, 0.4243], ["O", 0.6747, 0.1003, 0.3893], ["O", 0.9545, 0.5765, 0.4024], ["O", 0.3303, 0.6525, 0.6974], ["O", 0.9532, 0.7526, 0.309], ["O", 0.9405, 0.4659, 0.3111], ["O", 0.7394, 0.0799, 0.6171], ["Zr", 0.6663, 0.0696, 0.69], ["O", 0.1655, 0.3355, 0.7102], ["Zr", 0.4232, 0.436, 0.7553], ["O", 0.8451, 0.8218, 0.7997], ["O", 0.2156, 0.9797, 0.5105], ["Zr", 0.6545, 0.2668, 0.5336], ["O", 0.7317, 0.0868, 0.2322], ["Zr", 0.8558, 0.4628, 0.649], ["O", 0.6586, 0.6743, 0.3284], ["O", 0.7621, 0.559, 0.6166], ["O", 0.684, 0.5786, 0.5036], ["Si", 0.5834, 0.7519, 0.3527], ["O", 0.5691, 0.1636, 0.301], ["O", 0.1038, 0.8367, 0.4314], ["O", 0.5953, 0.6321, 0.7771], ["O", 0.6703, 0.5712, 0.8818], ["Si", 0.952, 0.8948, 0.6794], ["Zr", 0.1669, 0.5588, 0.5371], ["O", 0.7798, 0.315, 0.5938], ["O", 0.922, 0.7829, 0.5231], ["O", 0.8848, 0.097, 0.4344], ["O", 0.5907, 0.8556, 0.6885], ["O", 0.2023, 0.6701, 0.7812], ["Zr", 0.5297, 0.0703, 0.4412], ["Si", 0.0055, 0.9316, 0.7863], ["O", 0.4131, 0.276, 0.3373], ["Zr", 0.2067, 0.149, 0.8502], ["O", 0.2134, 0.6272, 0.4623], ["Zr", 0.4914, 0.7037, 0.634], ["O", 0.2031, 0.8095, 0.3309], ["Zr", 0.8263, 0.8812, 0.4464], ["O", 0.8206, 0.4492, 0.7286], ["O", 0.051, 0.3639, 0.5211], ["O", 0.0251, 0.4749, 0.6046], ["O", 0.4773, 0.1799, 0.4873], ["O", 0.9018, 0.1048, 0.542], ["O", 0.1549, 0.3229, 0.4225], ["O", 0.0307, 0.0879, 0.7842], ["O", 0.332, 0.5332, 0.7825], ["O", 0.635, 0.1872, 0.7439], ["O", 0.6918, 0.8209, 0.6037], ["Si", 0.1628, 0.9881, 0.4528], ["O", 0.4679, 0.0894, 0.5793], ["Zr", 0.3408, 0.1621, 0.5525], ["O", 0.9123, 0.3247, 0.3978], ["Zr", 0.6636, 0.0503, 0.3025], ["Zr", 0.5268, 0.4244, 0.6359], ["Zr", 0.9739, 0.2078, 0.7426], ["O", 0.3522, 0.5319, 0.4985], ["O", 0.3283, 0.2859, 0.8029], ["O", 0.4712, 0.993, 0.6678], ["Si", 0.6592, 0.335, 0.7333], ["O", 0.2934, 0.5913, 0.6008], ["Zr", 0.1996, 0.2096, 0.6548], ["O", 0.1923, 0.0516, 0.6049], ["Zr", 0.2018, 0.7479, 0.4016], ["Si", 0.1085, 0.8199, 0.2872], ["O", 0.6891, 0.4269, 0.3277], ["Zr", 0.4769, 0.4607, 0.5099], ["Zr", 0.7953, 0.628, 0.3478], ["O", 0.891, 0.2617, 0.6794], ["O", 0.2546, 0.2455, 0.5078], ["O", 0.0377, 0.015, 0.4593], ["O", 0.6882, 0.8513, 0.3965], ["Zr", 0.9268, 0.2503, 0.5947], ["O", 0.337, 0.151, 0.9007], ["Zr", 0.2884, 0.5165, 0.4233], ["O", 0.8238, 0.7088, 0.4193], ["O", 0.8527, 0.1251, 0.3303], ["O", 0.5368, 0.5762, 0.5808], ["O", 0.3812, 0.2994, 0.6944], ["Si", 0.4021, 0.2562, 0.4011], ["O", 0.4738, 0.8002, 0.7814], ["O", 0.1148, 0.306, 0.6174], ["O", 0.4921, 0.8664, 0.5849], ["Zr", 0.1012, 0.8493, 0.5709], ["O", 0.2576, 0.8434, 0.6017], ["O", 0.0383, 0.8901, 0.7295], ["O", 0.4343, 0.3913, 0.4319], ["Zr", 0.8872, 0.6127, 0.4771], ["Zr", 0.6836, 0.823, 0.7478], ["H", 0.843, 0.4236, 0.307], ["H", 0.82, 0.1083, 0.2207], ["H", 0.2269, 0.0467, 0.2911], ["H", 0.0626, 0.6412, 0.2415], ["H", 0.053, 0.252, 0.879], ["H", 0.4643, 0.8795, 0.7815], ["H", 0.6795, 0.541, 0.9153], ["H", 0.4319, 0.1843, 0.8976]]}, "structure_after_r2scan": {"lattice_angstrom": [[11.424, 0.0, 0.0], [-5.712, 9.894, 0.0], [0.0, 0.0, 26.073]], "sites_fractional": [["W", 0.1069, 0.5851, 0.0649], ["Se", 0.7736, 0.2513, 0.001], ["Se", 0.7738, 0.2533, 0.129], ["W", 0.2731, 0.9176, 0.0653], ["Se", 0.9405, 0.5855, 0.0007], ["Se", 0.9398, 0.5847, 0.1288], ["W", 0.1075, 0.0852, 0.0653], ["Se", 0.7737, 0.7525, 0.0011], ["Se", 0.7736, 0.7515, 0.1294], ["W", 0.2737, 0.4178, 0.0653], ["Se", 0.9399, 0.0845, 0.0016], ["Se", 0.9402, 0.0851, 0.1291], ["W", 0.4399, 0.7513, 0.0647], ["Se", 0.1072, 0.418, 0.0011], ["Se", 0.107, 0.4188, 0.1292], ["W", 0.4397, 0.2516, 0.0654], ["Se", 0.1073, 0.919, 0.001], ["Se", 0.1067, 0.9177, 0.1293], ["W", 0.607, 0.5856, 0.0651], ["Se", 0.2739, 0.2517, 0.0014], ["Se", 0.2737, 0.2515, 0.1297], ["W", 0.7726, 0.9178, 0.0654], ["Se", 0.4399, 0.5843, 0.0009], ["Se", 0.4404, 0.5854, 0.1291], ["W", 0.6074, 0.0849, 0.0656], ["Se", 0.2732, 0.7517, 0.0008], ["Se", 0.274, 0.7512, 0.129], ["W", 0.7739, 0.4188, 0.0647], ["Se", 0.4409, 0.0846, 0.002], ["Se", 0.44, 0.0845, 0.1295], ["W", 0.9403, 0.752, 0.065], ["Se", 0.6062, 0.4181, 0.0012], ["Se", 0.6074, 0.4189, 0.129], ["W", 0.9401, 0.2521, 0.0652], ["Se", 0.6071, 0.9186, 0.001], ["Se", 0.605, 0.9167, 0.1293], ["Si", 0.9982, 0.4865, 0.3725], ["O", 0.0583, 0.5857, 0.6931], ["O", 0.9125, 0.6113, 0.8123], ["O", 0.1172, 0.2127, 0.8927], ["Si", 0.3403, 0.6753, 0.763], ["O", 0.6467, 0.3553, 0.6691], ["Zr", 0.0163, 0.5503, 0.7714], ["O", 0.2928, 0.1306, 0.4148], ["O", 0.4536, 0.6676, 0.3811], ["Zr", 0.7633, 0.7242, 0.5708], ["O", 0.1799, 0.9709, 0.2583], ["Zr", 0.1677, 0.5007, 0.6631], ["O", 0.0547, 0.6766, 0.5284], ["O", 0.109, 0.7235, 0.2347], ["O", 0.7965, 0.4321, 0.4877], ["Zr", 0.0857, 0.2368, 0.484], ["O", 0.6153, 0.4279, 0.7682], ["O", 0.7873, 0.0564, 0.7433], ["O", 0.5797, 0.8802, 0.3174], ["O", 0.3598, 0.3315, 0.5988], ["Si", 0.5815, 0.303, 0.3334], ["Zr", 0.7063, 0.9859, 0.5572], ["O", 0.0134, 0.0789, 0.6714], ["O", 0.9666, 0.8457, 0.6227], ["O", 0.5147, 0.5731, 0.6786], ["O", 0.6602, 0.1038, 0.505], ["O", 0.5588, 0.2553, 0.3963], ["O", 0.7232, 0.8547, 0.5098], ["O", 0.1625, 0.5645, 0.3728], ["Si", 0.4194, 0.9559, 0.6072], ["Si", 0.8555, 0.183, 0.3915], ["Zr", 0.7446, 0.617, 0.8135], ["O", 0.9967, 0.3687, 0.7833], ["O", 0.8054, 0.8257, 0.6953], ["O", 0.5559, 0.366, 0.5576], ["O", 0.1231, 0.9595, 0.8255], ["O", 0.3947, 0.9144, 0.4223], ["O", 0.6913, 0.1225, 0.3903], ["O", 0.9656, 0.5962, 0.4018], ["O", 0.3377, 0.6617, 0.6996], ["O", 0.9649, 0.7654, 0.3048], ["O", 0.9494, 0.4695, 0.313], ["O", 0.7522, 0.1036, 0.623], ["Zr", 0.6503, 0.0672, 0.6904], ["O", 0.1882, 0.3522, 0.71], ["Zr", 0.427, 0.4463, 0.7541], ["O", 0.8551, 0.8381, 0.798], ["O", 0.2286, 0.9993, 0.5083], ["Zr", 0.6703, 0.2858, 0.5326], ["O", 0.7509, 0.0823, 0.233], ["Zr", 0.8721, 0.4836, 0.6488], ["O", 0.6722, 0.7038, 0.3295], ["O", 0.7741, 0.579, 0.6169], ["O", 0.6971, 0.5987, 0.5042], ["Si", 0.5969, 0.7785, 0.356], ["O", 0.5992, 0.1961, 0.3002], ["O", 0.1179, 0.8611, 0.4279], ["O", 0.6055, 0.6489, 0.7753], ["O", 0.6702, 0.5735, 0.8807], ["Si", 0.9596, 0.9166, 0.6768], ["Zr", 0.178, 0.5838, 0.5387], ["O", 0.7978, 0.3369, 0.5919], ["O", 0.9313, 0.8088, 0.5203], ["O", 0.8979, 0.1176, 0.4379], ["O", 0.5917, 0.8632, 0.6906], ["O", 0.2124, 0.683, 0.7836], ["Zr", 0.5443, 0.0868, 0.4411], ["Si", 0.0158, 0.9463, 0.7835], ["O", 0.4346, 0.301, 0.3376], ["Zr", 0.2203, 0.1562, 0.8499], ["O", 0.2258, 0.6515, 0.4635], ["Zr", 0.4972, 0.7137, 0.6346], ["O", 0.2102, 0.8179, 0.3288], ["Zr", 0.8416, 0.9019, 0.4502], ["O", 0.8312, 0.4552, 0.7278], ["O", 0.0661, 0.3868, 0.5218], ["O", 0.0412, 0.5017, 0.6035], ["O", 0.491, 0.1967, 0.4866], ["O", 0.9146, 0.123, 0.5452], ["O", 0.1708, 0.3445, 0.4234], ["O", 0.0398, 0.1018, 0.782], ["O", 0.3418, 0.5458, 0.7847], ["O", 0.6367, 0.1969, 0.7423], ["O", 0.7003, 0.8386, 0.6059], ["Si", 0.1781, 0.011, 0.4506], ["O", 0.4753, 0.1014, 0.579], ["Zr", 0.3563, 0.1802, 0.5509], ["O", 0.9273, 0.3447, 0.4027], ["Zr", 0.6879, 0.0755, 0.3015], ["Zr", 0.5421, 0.4409, 0.6352], ["Zr", 0.9886, 0.2245, 0.7406], ["O", 0.366, 0.5537, 0.4988], ["O", 0.3353, 0.2953, 0.8003], ["O", 0.4588, 0.9912, 0.6668], ["Si", 0.6684, 0.3476, 0.7316], ["O", 0.3029, 0.6077, 0.6022], ["Zr", 0.2157, 0.2286, 0.6527], ["O", 0.2056, 0.0676, 0.6029], ["Zr", 0.2138, 0.7681, 0.4003], ["Si", 0.1177, 0.8202, 0.282], ["O", 0.7075, 0.4556, 0.3292], ["Zr", 0.488, 0.4796, 0.5102], ["Zr", 0.8086, 0.6556, 0.3467], ["O", 0.944, 0.3143, 0.6756], ["O", 0.2709, 0.2669, 0.507], ["O", 0.0547, 0.0398, 0.4585], ["O", 0.7004, 0.8712, 0.4014], ["Zr", 0.9451, 0.2742, 0.5954], ["O", 0.354, 0.1547, 0.8953], ["Zr", 0.2998, 0.5401, 0.4244], ["O", 0.8378, 0.7319, 0.4192], ["O", 0.873, 0.1477, 0.3332], ["O", 0.5491, 0.5942, 0.5808], ["O", 0.3968, 0.3128, 0.6921], ["Si", 0.422, 0.2782, 0.401], ["O", 0.4831, 0.8148, 0.7828], ["O", 0.1357, 0.3282, 0.6149], ["O", 0.5025, 0.8817, 0.5853], ["Zr", 0.1072, 0.8696, 0.5674], ["O", 0.2609, 0.8492, 0.5942], ["O", 0.046, 0.9067, 0.7257], ["O", 0.4542, 0.4123, 0.4327], ["Zr", 0.8933, 0.6297, 0.4761], ["Zr", 0.6965, 0.842, 0.7492], ["H", 0.8529, 0.4341, 0.3089], ["H", 0.8247, 0.0921, 0.212], ["H", 0.2385, 0.0468, 0.2793], ["H", 0.069, 0.629, 0.2431], ["H", 0.0544, 0.2449, 0.8907], ["H", 0.4654, 0.8751, 0.803], ["H", 0.6635, 0.537, 0.9145], ["H", 0.4409, 0.1631, 0.9]]}, "definitions": "The barrier for holes is the channel's valence edge less the insulator's, and that for electrons is the insulator's conduction edge less the channel's. By our own rule, the glass's valence edge passes over one filled level for every 20 anions, which in oxides usually puts it 0.2 to 0.7 eV under the highest, and with nitrogen can put it further. Its conduction edge passes over up to as many empty levels that are spread over fewer than ten atoms.", "run_times": ["r²SCAN and HSE06 on the channel in our DFT code, 2 runs (3 to 12 atoms): 24 to 45 s each on 16 vCPUs (AMD EPYC, Intel Xeon).", "melt, quench and vibrations of the glass with PET-MAD, 6 runs (102 atoms): 1,764 to 1,959 s each on 4 vCPUs (AMD EPYC).", "r²SCAN relaxation of the glass in our DFT code, 6 runs (102 atoms): 129 to 312 s each on 16 vCPUs (AMD EPYC, Intel Xeon).", "levels of the glass in our DFT code, once with HSE06 and twice with dielectric-dependent PBE0, 6 runs (102 atoms): 191 to 314 s each on 16 vCPUs (AMD EPYC, Intel Xeon).", "melt and quench of the film with PET-MAD, 16 runs (132 atoms): 923 to 4,598 s each on 4 vCPUs (AMD EPYC, Intel Xeon).", "relaxation of the sheet on the film with PET-MAD and D3, 16 runs (168 atoms): 529 to 908 s each on 4 vCPUs (AMD EPYC).", "r²SCAN+rVV10 relaxation of the stack in our DFT code, 16 runs (168 atoms): 75 to 250 s each on 16 vCPUs (AMD EPYC, Intel Xeon)."]}